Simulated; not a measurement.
{"formula": "WMo15", "space_group": "Cmmm", "property": "optical response and colour of a metal", "method": {"name": "r²SCAN", "program": "dft", "known_error": "In our tests on 21 metals, its reflectance near 633 nm missed the measured one by 4 percentage points in the median, but by 19 to 28 in copper, TiN and AuAl₂, and in an earlier test by 38 in VN."}, "notes": ["The spectrum is that of independent particles, without local fields or spin–orbit coupling. The free electrons' damping isn't calculated, but taken as 0.1 eV. The transitions between bands are smeared by 0.1 eV, and their lifetimes, which would smooth peaks and dips, are left out.", "A reflectance is a flat surface's at normal incidence, and the colour is that of its mirror reflection in daylight. They and ε are means over polarisations. The film is free-standing and has that mean ε, and the sunlight is AM1.5G. The sphere is far smaller than the wavelength, and a value for a range is a mean over photon energy.", "The lowest plasmon is taken as the first energy at which ε₁ rises through zero with an ε₂ under 2, or under 5 if that zero is sharp. The strongest peak of energy loss can lie far higher. Over 8 eV ε₁ often grazes zero, so the plasmon can be many eV wide, and another zero could have counted. Its energy hasn't been tested against measurement."], "values": {"unscreened_plasma_energy_of_free_electrons_eV": 8.2, "polarisation_of_plasmon_and_onset": "none, as they are those of the mean ε", "lowest_plasmon_eV": 11.13, "interband_onset_eV": null, "reflectance_percent": {"450 nm": 60, "550 nm": 59, "633 nm": 59, "650 nm": 59}, "permittivity_at_633_nm": {"ε1": 3.9, "ε2": 32}, "interband_ε2": {"0.5 eV": 14, "0.75 eV": 18, "1 eV": 20, "1.25 eV": 18, "1.5 eV": 21, "2 eV": 31, "3 eV": 25, "5 eV": 21}, "colour_CIELAB": {"L*": 81, "a*": 0, "b*": -1, "C*": 1}, "sunlight_absorbed_by_an_opaque_piece_percent": 34, "daylight_through_a_10_nm_film_percent": 13, "width_of_hyperbolic_range_eV": 0.0, "absorption_of_a_small_sphere_in_water_um2_per_um3": {"400 to 700 nm": 8.8, "700 to 1350 nm": 4.7}, "mean_interband_ε2_from_800_to_2500_nm": 19}, "structure": {"cell": {"a": 6.304, "b": 8.916, "c": 8.915}, "sites": [["W", "2a", 0, 0, 0], ["Mo", "2b", 0.5, 0, 0], ["Mo", "2c", 0.5, 0, 0.5], ["Mo", "2d", 0, 0, 0.5], ["Mo", "4e", 0.25, 0.25, 0], ["Mo", "4f", 0.25, 0.25, 0.5], ["Mo", "8n", 0, 0.2496, 0.2501], ["Mo", "8o", 0.2502, 0, 0.2501]], "relaxed_in": "r²SCAN", "starting_structure": "a guess, made by putting other elements into another crystal's structure, and relaxing or resizing it with learned potentials"}, "ground_state": {"method": "r²SCAN", "program": "dft", "energy_above_hull_meV_per_atom": 3, "magnetic_order": "none"}, "notes_on_the_results": {"notes": ["The free electrons' plasma energy is 8.20 eV (8.3 along a, 8.2 along b and 8.1 along c). The mean ε₁ first rises through zero at 1.50 eV, but with an ε₂ of 23 that is too damped to count as a plasmon. The lowest zero that is sharp, or has little loss, is the plasmon at 11.13 eV.", "Up to 8 eV, the mean ε₂ of the transitions between bands has local peaks of 32 at 2.4 eV and 30 at 4.6 eV. It is already over 1 at 0.3 eV, the lowest energy that is looked at, so no onset is given. A clear window, in which it stays under 1 just above the plasmon, is looked for only where the plasmon lies under 5 eV.", "Between 0.5 and 5 eV, a small sphere of it in water absorbs with its most prominent peak at 1.44 eV, where its cross-section for each volume is 6.9 μm² per μm³ and ε is −3.1 + 22i. By 5 eV that cross-section has risen further, to 18. The sphere's plasmon needs ε₁ near −3.5 and a small ε₂."]}, "run_times": {"this_property": ["r²SCAN single point with independent-particle optics (16 atoms, 256 k-points, 274 bands, k·p interpolation between the k-points): 4.1 min on 16 vCPUs (AMD EPYC)."]}}